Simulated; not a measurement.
{"formula": "CsPdPu2S4", "space_group": "Cmcm", "property": "electric field gradients and quadrupole couplings", "method": {"name": "r²SCAN", "program": "dft", "known_error": "In our tests on 74 crystals, none a known magnet or with a U, 83 quadrupole couplings lay typically 10% from the measured ones, but small ones can be far off, and in four salts with nearly degenerate d orbitals Fe's Mössbauer splittings were mostly 1.6 to 3 times too large."}, "notes": ["The gradients are for atoms at rest. Vzz is the tensor's principal value of largest size. A coupling is the size of eQVzz/h, for the isotope's tabulated quadrupole moment Q (Stone, IAEA, INDC(NDS)-0833, 2021). A site's number counts its element's sites in the structure's order.", "Spin–orbit coupling is left out, which can move the gradients at and beside Pu. In our tests it moved some heavy elements' by next to nothing, and Bi's in Bi₂Se₃ by over half.", "The gradients are those of the magnetic state, whose order, uneven filling of the orbitals or slight distortion can give a site a gradient or an asymmetry that the structure's symmetry forbids. Where it makes a site's atoms differ, the largest is given. An NQR line leaves out the hyperfine field of that order, which would split it.", "The remaining notes are on the crystal's structure and ground state.", "A partly filled 5f shell has several states in r²SCAN, and a calculation can end in one that is up to 0.1 eV per atom above the lowest, with another gap and another ranking of the magnetic orders. In our tests, r²SCAN's volumes for metals with moments on plutonium ran from 6% too small to 10% too large.", "The ground state's moments on plutonium are the spins alone, without the orbital moments that spin–orbit coupling brings. The real moments on plutonium, and their order, may be quite different, and in many such metals they vanish.", "DFT can miss strong correlation in the 5f bands of plutonium, so the real states at the Fermi level may be quite different.", "r²SCAN can give a metal moments that are too large, or that the real one lacks, and can choose the wrong order."], "caution": "Some of these results are doubtful; see the notes after them.", "structure": {"cell": {"a": 4.066, "b": 14.314, "c": 14.061}, "sites": [["Cs", "4c", 0, 0.1076, 0.25], ["Pd", "4c", 0, 0.8353, 0.25], ["Pu", "8f", 0, 0.3665, 0.0627], ["S", "4a", 0, 0, 0], ["S", "4c", 0, 0.422, 0.25], ["S", "8f", 0, 0.2577, 0.6016]], "relaxed_in": "r²SCAN", "starting_structure": "a calculated one from the Alexandria database"}, "values": {"sites": {"Cs": {"Vzz_1e21_V_per_m2": -5.16, "asymmetry": 0.89, "isotope": "133Cs", "quadrupole_coupling_size_MHz": 0.428, "highest_NQR_line_MHz": 0.084}, "Pd": {"Vzz_1e21_V_per_m2": null}, "Pu": {"Vzz_1e21_V_per_m2": null}, "S1": {"Vzz_1e21_V_per_m2": -1.95, "asymmetry": 0.65, "Vzz_axis": "at 83° to its shortest bond (to Pu)", "isotope": "33S", "quadrupole_coupling_size_MHz": 3.28, "highest_NQR_line_MHz": 1.75}, "S2": {"Vzz_1e21_V_per_m2": 6.44, "asymmetry": 0.62, "Vzz_axis": "along a", "isotope": "33S", "quadrupole_coupling_size_MHz": 10.8, "highest_NQR_line_MHz": 5.73}, "S3": {"Vzz_1e21_V_per_m2": 4.85, "asymmetry": 0.15, "Vzz_axis": "towards a neighbouring Pd", "isotope": "33S", "quadrupole_coupling_size_MHz": 8.15, "highest_NQR_line_MHz": 4.09}}}, "ground_state": {"method": "r²SCAN", "program": "dft", "energy_above_hull_meV_per_atom": 29, "magnetic_order": "ferrimagnetic", "kind_of_order_is_decided_in_this_method": false}, "notes_on_the_results": {"notes": ["In 10²¹ V/m², Vzz comes out as −1.35 (asymmetry 0.84) at Pd. That isn't given as a value, since it's what is left of large parts that cancel, on which our codes have disagreed.", "In 10²¹ V/m², Vzz comes out as −15.1 (asymmetry 0.82) at Pu. That isn't given as a value, since the f shell may be partly filled, and this calculation can't be relied on for which of its orbitals are filled.", "By Löwdin's projections, S1's p orbital along the axis of Vzz holds 1.59 electrons, and the two across it 1.53 each on average; S2's p orbital along the axis of Vzz holds 1.43 electrons, and the two across it 1.53 each on average; S3's p orbital along the axis of Vzz holds 1.47 electrons, and the two across it 1.54 each on average. These counts move charge from anions to cations, so they compare only between sites with like neighbours, and to about 0.03 electron. In our tests an imbalance of under 0.2 electron followed the gradient poorly.", "At Cs, a coarser mesh of k-points may change the gradient by up to a quarter, or by 0.04 × 10²¹ V/m² where it is small.", "Where the asymmetry is near 1, Vzz's sign and axis say little.", "The remaining notes are on the crystal's structure and ground state.", "The magnetic order is undecided, since the lowest states are too close to rank with confidence.", "Spin–orbit coupling takes the ground state's density of states at the Fermi level from 0.55 to 0.78 per eV per atom. So large a change may come from a sharp peak, and is then unreliable."]}, "run_times": {"this_property": ["r²SCAN single point with electric field gradients (16 atoms, 576 k-points, spin-polarised): 8.6 min on 32 vCPUs (Intel Xeon).", "r²SCAN single point with electric field gradients (16 atoms, 240 k-points, spin-polarised): 7.7 min on 16 vCPUs (Intel Xeon).", "r²SCAN single point (16 atoms, 240 k-points, spin-polarised): 9.1 min on 16 vCPUs (Intel Xeon).", "Together these used 9.0 vCPU-hours."]}}